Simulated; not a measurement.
{"formula": "LiCrMo2O8", "space_group": "P-1", "property": "refractive index and optical absorption", "method": {"name": "r²SCAN+U by independent particles, moved to HSE06's gap, without excitons, local fields, phonons or spin–orbit coupling", "program": "dft", "known_error": "We have no test on magnets, and in our tests on 54 other crystals with direct gaps over 1.2 eV, it missed the refractive index measured below the gap by 3% on average."}, "notes": ["In a magnet one shift for all transitions is crude, and those within an ion's own shell, which colour many such crystals, are missing.", "The onsets share the error of HSE06's gap. In our tests on 44 magnetic insulators of 3d metals, HSE06 missed the measured gap, mostly an edge of absorption, by 0.7 eV on average, and was usually too wide.", "The remaining notes are on the crystal's structure and ground state.", "In our tests on oxides, the gap in r²SCAN with a U missed measured ones by 0.5 eV on average, and was about as often too wide as too narrow.", "r²SCAN+U can choose the wrong magnetic order, or give one to a crystal that really has none."], "structure": {"cell": {"a": 6.704, "b": 7.147, "c": 7.251, "alpha": 91.08, "beta": 110.11, "gamma": 105.51}, "sites": [["Li", "2i", 0.2268, 0.0495, 0.2443], ["Cr", "2i", 0.4088, 0.6006, 0.8231], ["Mo", "2i", 0.176, 0.5313, 0.2815], ["Mo", "2i", 0.3315, 0.0747, 0.7834], ["O", "2i", 0.0936, 0.9821, 0.8327], ["O", "2i", 0.1167, 0.5529, 0.8502], ["O", "2i", 0.2402, 0.5346, 0.5389], ["O", "2i", 0.2493, 0.0755, 0.5329], ["O", "2i", 0.282, 0.7714, 0.2427], ["O", "2i", 0.3087, 0.3657, 0.2194], ["O", "2i", 0.4234, 0.3393, 0.8887], ["O", "2i", 0.4802, 0.8863, 0.8405]], "relaxed_in": "r²SCAN+U (U = 1 eV on Cr and 2.7 eV on Mo)", "starting_structure": "a calculated one from the Materials Project"}, "values": {"refractive_index_at_long_wavelengths": 2.06, "electronic_permittivity": 4.26, "refractive_index_at_589_nm": 2.12, "refractive_index_at_589_nm_by_polarisation": {"at 59° from b": 2.1, "at 34° from a": 2.12, "at 23° from c": 2.15}, "birefringence_at_long_wavelengths": 0.052, "birefringence_at_589_nm": 0.055, "abbe_number": 24, "onset_of_direct_absorption_at_1_per_μm_eV": 3.97, "onset_above_band_gap_eV": 0.01, "onset_of_direct_absorption_at_10_per_μm_eV": 4.62, "direct_absorption_at_589_nm_per_μm": 0, "efficiency_of_an_ideal_solar_cell_0.5_μm_thick_by_direct_absorption_percent": 0.0}, "ground_state": {"method": "r²SCAN+U", "program": "dft", "energy_above_hull_meV_per_atom": 0, "magnetic_order": "antiferromagnetic"}, "notes_on_the_results": {"notes": ["Every transition is moved up by 1.24 eV, which makes the least direct gap 3.97 eV, as in HSE06. That is also its band gap, to within 0.02 eV.", "The transition across r²SCAN+U's least direct gap is weak: its Kane energy 2|p|²/m is 0.08 eV, as a mean over polarisations. The first transition at that point whose mean Kane energy is 1 eV or more lies 1.76 eV higher.", "Some polarisation reaches 1 per μm at 3.97 eV, and at 4.25 eV all of them do, a spread of 0.27 eV. The first polarisation lies at 55° from c and the last at 51° from c, 85° apart.", "Up to 11 eV, the mean ε₂, smoothed, has peaks of 7.0 at 6.2 eV and 4.6 at 10.1 eV."]}, "run_times": {"this_property": ["HSE06 single point with band energies (48 atoms, 12 k-points, bands at 7 k-points, spin-polarised): 2.8 min on 32 vCPUs (AMD EPYC).", "r²SCAN+U single point with independent-particle optics, 2 runs (48 atoms, 75 k-points, spin-polarised): 3.9 min (1 k-point for the optics, 133 empty bands) and 58 min (197 empty bands) on 16 vCPUs (AMD EPYC).", "Together these used 18 vCPU-hours."]}}